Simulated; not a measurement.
{"step": "IrCl(CO)* → Ir(CO)* + Cl*", "face": "Ir(111)", "about": "Part of a network of reactions for the thermal atomic layer deposition of Ir on itself. The slab was cut from the crystal at rev-vdW-DF2's lattice (a = 3.859 Å), and is 11.1 Å thick, with its lowest 67% of atoms held. In rev-vdW-DF2's tests of this slab with Cl, CO and an adatom, a finer k-mesh than the energies' moved an energy of adsorption by up to 0.02 eV (1.0%), a wider cell (where the site was the same) by 0.05 eV (2.3%), and more held layers by 0.06 eV (2.9%), where the percentages are of those energies' mean size.", "method": "Plane-wave PAW DFT in our DFT code. rev-vdW-DF2 made the structures and vibrations, from starts that learned potentials proposed, and r²SCAN+rVV10, optB88-vdW and RPBE are single points on those structures. optB88-vdW is close kin to rev-vdW-DF2, so their agreement shows little, and RPBE has no dispersion, so it binds large fragments too weakly. A star marks what is adsorbed. Each fragment is alone in its cell on a clean face, where a film that grows is crowded and rough. Energies are electronic, with no zero-point energy unless they say so. The slab is Ir96, with its lowest 64 atoms held, in a cell of 1.03 nm² by 27.5 Å, with a dipole correction. Its k-mesh is 2×2 shifted for structures and 3×3 shifted for energies, which are extrapolated from a Gaussian smearing of 0.2 eV. Each energy had a search for lower electronic states. rev-vdW-DF2's also tested for a magnet, and the other methods have spin only where it found one. Wavenumbers are with the slab held still, so by the reduced mass the stretch of a bond to one of its atoms is too low, by up to about half where that atom is much the lighter. Reactants and products are each at their lowest found, and apart, from runs that aren't among those timed here. Atoms count as bonded within 1.22 times the sum of their covalent radii plus 0.1 Å, and hollows of different stacking aren't told apart.", "search": "The learned potential PET-MAD began 18 scans and 40 guesses with the bonds half made, and refined the lowest, which it also tried at 24 other places. Another learned potential climbed from 32 copies of the lowest tops. DFT tried 4 of the lowest paths, and a lower one may exist. Moves between sites and conformers are taken to be faster than the step. One calculator jumped between all these structures, which is the likely cause of any warning on its trajectory's energy.", "known_errors": ["Against 15 barriers of small molecules on Ru, Rh, Ir and NiAl, derived from measurements (three are those of functionals that match molecular beams, one of them RPBE), the mean absolute error was 0.41 eV (46% of the mean size) in rev-vdW-DF2, 0.50 (55%) in r²SCAN+rVV10, 0.35 (39%) in optB88-vdW and 0.16 (18%) in RPBE. On average rev-vdW-DF2 put the 7 from the gas 0.56 eV (77%) too low, the 5 splittings on the surface 0.29 eV (31%) too low and the 3 recombinations 0.28 eV (22%) too high. In rev-vdW-DF2, 29 differences between them of over 0.2 eV (0.87 on average) were 58% off, and 86% had the right sign. So rev-vdW-DF2 missed our pass mark (0.2 eV and 25%, with differences under 50% off and 85% right in sign). RPBE met it. Trends between faces are barely tested. No measured case had a halogen, a precursor or a large ligand, or was on Mo or a silicide.", "In all 26 whole reactions that were checked against tabulated enthalpies (of metal halides, carbonyls and RuO₄), all four methods put the way from the gaseous precursor to the film too far uphill, by a mean 1.6 to 1.9 eV a molecule (47% to 57% of the mean size). Their spread doesn't show this error, and how it's shared among the steps is unknown.", "A random 162 steps were searched again on PET-MAD alone, about three times as hard and from another seed. In rev-vdW-DF2 its top was over 0.1 eV lower (about 14% of a typical barrier) in 24, and that much higher in 11. Only 10 of the lower ones were converged saddles that lead to the products, and those were at most 0.5 eV lower.", "As a test of the program alone, VASP made r²SCAN+rVV10 single points on the same structures for 1099 steps of smaller fragments without spin. Its barriers differed from our DFT code's by a mean 0.004 eV (0.6% of their mean size), and by at most 0.03."], "outcome": "The top is a saddle that was converged on DFT's forces, with a negative curvature along its mode. DFT relaxations from its two sides gave the structures before and after it. Those could stop at 0.05 eV/Å, so either may be a shelf and no true minimum.", "top_above_the_reactants_eV": {"rev-vdW-DF2": 0.7, "r²SCAN+rVV10": 0.76, "optB88-vdW": 0.68, "RPBE": 0.63, "range": "0.13 eV, 19% of their mean size (0.08 eV without RPBE)"}, "reaction_energy_eV": {"rev-vdW-DF2": 0.48, "r²SCAN+rVV10": 0.5, "optB88-vdW": 0.49, "RPBE": 0.41, "range": "0.09 eV, 19% of their mean size (0.02 eV without RPBE)", "signs": "agree"}, "rates": {"about": "By transition-state theory, at kT/h over the highest in free energy of the top and the two sides, with no tunnelling, diffusion or count of equivalent paths. Where two fragments meet, a constant is per site, and is to be multiplied by both coverages. The adsorbate's atoms vibrate harmonically on a rigid slab, with imaginary modes and those under 50 cm⁻¹ raised to that, which understates the entropy of what is loosely bound.", "°C": [200, 300, 400], "forward": {"rev-vdW-DF2_zero_point_change_to_the_top_eV": -0.01, "rev-vdW-DF2_prefactor_over_the_top_at_300_°C_per_s": "1.6e+13", "log10_rate_constant_per_s": {"rev-vdW-DF2": [5.8, 7.1, 8.0], "r²SCAN+rVV10": [5.2, 6.6, 7.6], "optB88-vdW": [6.0, 7.3, 8.2], "RPBE": [6.5, 7.7, 8.6], "range": [1.3, 1.1, 1.0], "range_without_RPBE": [0.8, 0.7, 0.6]}}, "backward": {"rev-vdW-DF2_zero_point_change_to_the_top_eV": -0.01, "rev-vdW-DF2_prefactor_over_the_top_at_300_°C_per_s": "4.1e+12", "log10_rate_constant_per_s": {"rev-vdW-DF2": [10.3, 10.7, 11.0], "r²SCAN+rVV10": [9.9, 10.4, 10.7], "optB88-vdW": [10.7, 11.0, 11.3], "RPBE": [10.3, 10.7, 11.0], "range": [0.8, 0.6, 0.6], "range_without_RPBE": [0.8, 0.6, 0.6]}}}, "in_rev-vdW-DF2": {"apart": {"IrCl(CO)*": "Ir to 3 Ir; C to 1 Ir; Cl to 1 Ir", "Ir(CO)*": "Ir to 3 Ir", "Cl*": "Cl to 3 Ir"}, "along_the_path": {"before": {"eV_against_the_top_on_the_structures_mesh": -0.3, "parting_Ir1–Cl4_Å": 2.33, "bonded": "Ir to 3 Ir; Cl to 1 Ir"}, "top": {"eV_against_the_top_on_the_structures_mesh": 0.0, "parting_Ir1–Cl4_Å": 3.11, "bonded": "Ir to 3 Ir; Cl to 3 Ir"}, "after": {"eV_against_the_top_on_the_structures_mesh": -0.03, "parting_Ir1–Cl4_Å": 3.47, "bonded": "Ir to 3 Ir; Cl to 2 Ir"}}, "at_the_top": {"bonds_to_the_slab_Å": {"Ir1–Ir(s)": [2.53, 2.54, 2.69], "Cl4–Ir(s)": [2.48, 2.52, 2.75]}, "own_bonds_Å": {"Ir1–C2": 1.84, "C2–O3": 1.16}, "bader_charge_e": -0.31, "bader_charges_e": {"Ir1": 0.2, "C2": 0.92, "O3": -1.09, "Cl4": -0.34}, "work_function_eV": {"clean": 5.75, "with_it": 5.62}, "d_band_centre_of_the_bonded_atoms_when_clean_eV": -2.13, "largest_move_of_a_slab_atom_Å": 0.09, "wavenumbers_cm-1": "36i 42 49 74 79 103 142 201 441 454 521 1970", "structure_Å": "Ir1 0.00 0.00 2.08; C2 -1.24 -0.67 3.26; O3 -2.07 -1.13 3.93; Cl4 1.50 2.73 2.02; Ir(s) 1.55 0.82 0.03; Ir(s) 0.18 -1.54 0.07; Ir(s) -1.25 0.90 0.07; Ir(s) 0.14 3.29 0.03; Ir(s) 2.93 3.26 0.02"}}, "run_times": ["a search for a fragment's poses with the learned potential PET-MAD (100 atoms): 558 s on 16 vCPUs (AMD EPYC).", "a search for a step's saddles with the learned potential PET-MAD (100 atoms): 1,092 s on 16 vCPUs (AMD EPYC).", "rev-vdW-DF2 search for a saddle and its ends in our DFT code, with the learned potential PET-MAD choosing the steps, 2 runs (100 atoms): 873 to 1,566 s each on 16 vCPUs (AMD EPYC).", "rev-vdW-DF2 relaxation of a slab in our DFT code (96 atoms): 58 s on 16 vCPUs (AMD EPYC).", "rev-vdW-DF2 single point on a slab in our DFT code, with a search for lower electronic states, 3 runs (96 to 100 atoms): 30 to 701 s each on 16 vCPUs (AMD EPYC).", "r²SCAN+rVV10 single point on a slab in our DFT code, with a search for lower electronic states, 2 runs (96 to 100 atoms): 206 to 393 s each on 16 vCPUs (AMD EPYC).", "optB88-vdW single point on a slab in our DFT code, with a search for lower electronic states, 2 runs (96 to 100 atoms): 52 to 156 s each on 16 vCPUs (AMD EPYC).", "RPBE single point on a slab in our DFT code, with a search for lower electronic states, 2 runs (96 to 100 atoms): 39 to 118 s each on 16 vCPUs (AMD EPYC).", "searches for saddles and their ends with a learned potential, and not DFT (100 atoms): 15 s on one shared H100.", "rev-vdW-DF2 force constants of an adsorbate by finite differences in our DFT code (100 atoms): 777 s on 16 vCPUs (AMD EPYC)."]}